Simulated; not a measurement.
{"formula": "CaZr2S4", "space_group": "Cmcm", "property": "electric field gradients and quadrupole couplings", "method": {"name": "r²SCAN", "program": "dft", "known_error": "In our tests on 74 crystals, 83 quadrupole couplings of various elements lay typically 10% from the measured ones, and within 25% four times in five, though small ones can be far off."}, "notes": ["The gradients are for atoms at rest. Vzz is the tensor's principal value of largest size. A coupling is the size of eQVzz/h, for the isotope's tabulated quadrupole moment Q (Stone, IAEA, INDC(NDS)-0833, 2021). A site's number counts its element's sites in the structure's order."], "caution": "Some of these results are doubtful; see the notes after them.", "structure": {"cell": {"a": 3.733, "b": 12.102, "c": 12.897}, "sites": [["Ca", "4c", 0, 0.1184, 0.25], ["Zr", "8f", 0, 0.3743, 0.0625], ["S", "4a", 0, 0, 0], ["S", "4c", 0, 0.4475, 0.25], ["S", "8f", 0, 0.2713, 0.6159]], "relaxed_in": "r²SCAN", "starting_structure": "a calculated one from the Alexandria database"}, "values": {"sites": {"Ca": {"Vzz_1e21_V_per_m2": 2.81, "asymmetry": 0.6, "isotope": "43Ca", "quadrupole_coupling_size_MHz": 2.77, "highest_NQR_line_MHz": 0.571}, "Zr": {"Vzz_1e21_V_per_m2": -2.54, "asymmetry": 0.28, "isotope": "91Zr", "quadrupole_coupling_size_MHz": 10.8, "highest_NQR_line_MHz": 3.2}, "S1": {"Vzz_1e21_V_per_m2": 0.32, "asymmetry": 0.6, "Vzz_axis": "at 48° to its shortest bond (to Zr)", "isotope": "33S", "quadrupole_coupling_size_MHz": 0.53, "highest_NQR_line_MHz": 0.281}, "S2": {"Vzz_1e21_V_per_m2": -1.71, "asymmetry": 0.91, "Vzz_axis": "along a", "isotope": "33S", "quadrupole_coupling_size_MHz": 2.87, "highest_NQR_line_MHz": 1.62}, "S3": {"Vzz_1e21_V_per_m2": 1.27, "asymmetry": 0.8, "Vzz_axis": "along a", "isotope": "33S", "quadrupole_coupling_size_MHz": 2.13, "highest_NQR_line_MHz": 1.18}}}, "ground_state": {"method": "r²SCAN", "program": "dft", "energy_above_hull_meV_per_atom": 66, "magnetic_order": "none"}, "notes_on_the_results": {"notes": ["By Löwdin's projections, S1's p orbital along the axis of Vzz holds 1.53 electrons, and the two across it 1.57 each on average; S2's p orbital along the axis of Vzz holds 1.65 electrons, and the two across it 1.59 each on average; S3's p orbital along the axis of Vzz holds 1.59 electrons, and the two across it 1.60 each on average. These counts move charge from anions to cations, so they compare only between sites with like neighbours, and to about 0.03 electron. In our tests an imbalance of under 0.2 electron followed the gradient poorly.", "At Ca and Zr, a coarser mesh of k-points may change the gradient by up to a quarter, or by 0.04 × 10²¹ V/m² where it is small.", "Where the asymmetry is near 1, Vzz's sign and axis say little."]}, "run_times": {"this_property": ["r²SCAN single point with electric field gradients, 2 runs (14 atoms): 8 s (324 k-points) and 15 s (648 k-points) on 16 vCPUs (AMD EPYC).", "r²SCAN single point (14 atoms, 324 k-points): 11 s on 16 vCPUs (AMD EPYC).", "Together these used 9.1 vCPU-minutes."]}}